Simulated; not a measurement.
{"formula": "Sr3Y2Ge3O12", "space_group": "Ia-3d", "property": "infrared spectrum", "method": {"name": "r²SCAN, from the harmonic vibrations at Γ and the Born charges", "program": "dft", "known_error": "In our tests of r²SCAN on 200 measured infrared and Raman lines of 41 crystals, half of the frequencies were within 1.6% and nine in ten within 7%, soft ones worst, but no intensity was compared with a measurement."}, "notes": ["By symmetry, the optical modes are 3A1g + 8Eg + 14T2g, seen in Raman spectra alone; 17T1u, seen in infrared spectra alone; and 5A1u + 5A2g + 5A2u + 10Eu + 14T1g + 16T2u, seen in neither.", "Only a few kinds of bond are examined in naming a mode's motion, so it may also stretch others.", "The lines are at their harmonic, transverse frequencies. Stability away from Γ wasn't calculated. Intensities are areas, averaged over directions and for a mole of the formula as it's written. A relative one has the largest as 100, and is null where symmetry forbids the line. Only the main shares of the kinetic energy are given.", "The remaining notes are on the crystal's structure and ground state.", "The gap in r²SCAN is typically 20 to 30% too narrow, by our tests."], "caution": "Some of these results are doubtful; see the notes after them.", "structure": {"cell": {"a": 13.113}, "sites": [["Sr", "24c", 0.125, 0, 0.25], ["Y", "16a", 0, 0, 0], ["Ge", "24d", 0.375, 0, 0.25], ["O", "96h", 0.0395, 0.0518, 0.659]], "relaxed_in": "r²SCAN", "starting_structure": "a calculated one from the Materials Project"}, "values": {"infrared_active_lines": 17, "strongest_line_cm-1": 641, "its_intensity_km_per_mol": 2737, "total_intensity_km_per_mol": 13394, "highest_polar_longitudinal_frequency_cm-1": 769, "lines": [{"frequency_cm-1": 72, "symmetry": "T1u", "relative_intensity": 2, "raman_active": false, "kinetic_energy": "Sr 48%, Y 29%"}, {"frequency_cm-1": 79, "symmetry": "T2u", "relative_intensity": null, "raman_active": false, "kinetic_energy": "Sr 56%, Y 29%"}, {"frequency_cm-1": 102, "symmetry": "T1u", "relative_intensity": 0, "raman_active": false, "kinetic_energy": "Ge 29%, Sr 28%, O 22%"}, {"frequency_cm-1": 103, "symmetry": "T2u", "relative_intensity": null, "raman_active": false, "kinetic_energy": "Y 40%, Sr 36%"}, {"frequency_cm-1": 108, "symmetry": "A2g", "relative_intensity": null, "raman_active": false, "kinetic_energy": "Sr 55%, Ge 25%, O 20%"}, {"frequency_cm-1": 111, "symmetry": "T1g", "relative_intensity": null, "raman_active": false, "kinetic_energy": "Sr 93%"}, {"frequency_cm-1": 111, "symmetry": "Eg", "relative_intensity": null, "raman_active": true, "kinetic_energy": "Sr 50%, Ge 31%, O 19%"}, {"frequency_cm-1": 112, "symmetry": "T2g", "relative_intensity": null, "raman_active": true, "kinetic_energy": "Sr 95%"}, {"frequency_cm-1": 114, "symmetry": "A2u", "relative_intensity": null, "raman_active": false, "kinetic_energy": "Y 39%, Sr 36%, O 25%"}, {"frequency_cm-1": 116, "symmetry": "T1u", "relative_intensity": 2, "raman_active": false, "kinetic_energy": "Sr 58%, Ge 18%, O 17%"}, {"frequency_cm-1": 120, "symmetry": "T1g", "relative_intensity": null, "raman_active": false, "kinetic_energy": "Sr 93%"}, {"frequency_cm-1": 123, "symmetry": "T2u", "relative_intensity": null, "raman_active": false, "kinetic_energy": "Ge 34%, Y 28%, Sr 26%"}, {"frequency_cm-1": 127, "symmetry": "Eu", "relative_intensity": null, "raman_active": false, "kinetic_energy": "Y 45%, Ge 27%, O 16%"}, {"frequency_cm-1": 137, "symmetry": "T1u", "relative_intensity": 5, "raman_active": false, "kinetic_energy": "Sr 51%, Ge 28%"}, {"frequency_cm-1": 153, "symmetry": "Eu", "relative_intensity": null, "raman_active": false, "kinetic_energy": "Y 45%, Sr 40%"}, {"frequency_cm-1": 153, "symmetry": "T2u", "relative_intensity": null, "raman_active": false, "kinetic_energy": "Ge 39%, Sr 33%, Y 15%"}, {"frequency_cm-1": 155, "symmetry": "T2g", "relative_intensity": null, "raman_active": true, "kinetic_energy": "Sr 82%"}, {"frequency_cm-1": 161, "symmetry": "T2g", "relative_intensity": null, "raman_active": true, "kinetic_energy": "Ge 56%, O 37%", "motion": "shifts GeO₄ groups"}, {"frequency_cm-1": 162, "symmetry": "T1g", "relative_intensity": null, "raman_active": false, "kinetic_energy": "Ge 53%, O 30%, Sr 18%", "motion": "shifts GeO₄ groups"}, {"frequency_cm-1": 167, "symmetry": "T1u", "relative_intensity": 0, "raman_active": false, "kinetic_energy": "Y 50%, Sr 21%, Ge 19%"}, {"frequency_cm-1": 169, "symmetry": "T2g", "relative_intensity": null, "raman_active": true, "kinetic_energy": "Ge 57%, O 34%", "motion": "shifts GeO₄ groups"}, {"frequency_cm-1": 178, "symmetry": "T1g", "relative_intensity": null, "raman_active": false, "kinetic_energy": "Ge 58%, O 28%", "motion": "shifts GeO₄ groups"}, {"frequency_cm-1": 178, "symmetry": "A1u", "relative_intensity": null, "raman_active": false, "kinetic_energy": "Y 85%"}, {"frequency_cm-1": 182, "symmetry": "T1g", "relative_intensity": null, "raman_active": false, "kinetic_energy": "Sr 73%"}, {"frequency_cm-1": 185, "symmetry": "T2u", "relative_intensity": null, "raman_active": false, "kinetic_energy": "Y 44%, O 31%, Sr 18%"}, {"frequency_cm-1": 187, "symmetry": "A2u", "relative_intensity": null, "raman_active": false, "kinetic_energy": "Sr 59%, O 30%"}, {"frequency_cm-1": 191, "symmetry": "Eu", "relative_intensity": null, "raman_active": false, "kinetic_energy": "Y 35%, Sr 28%, O 27%"}, {"frequency_cm-1": 200, "symmetry": "T2u", "relative_intensity": null, "raman_active": false, "kinetic_energy": "O 42%, Y 37%"}, {"frequency_cm-1": 203, "symmetry": "T1u", "relative_intensity": 3, "raman_active": false, "kinetic_energy": "Y 35%, O 32%, Sr 23%"}, {"frequency_cm-1": 204, "symmetry": "T2g", "relative_intensity": null, "raman_active": true, "kinetic_energy": "Ge 69%, O 29%", "motion": "shifts GeO₄ groups"}, {"frequency_cm-1": 206, "symmetry": "A1u", "relative_intensity": null, "raman_active": false, "kinetic_energy": "Ge 66%, O 33%", "motion": "shifts GeO₄ groups"}, {"frequency_cm-1": 223, "symmetry": "Eu", "relative_intensity": null, "raman_active": false, "kinetic_energy": "Y 45%, O 26%, Sr 16%"}, {"frequency_cm-1": 223, "symmetry": "T1u", "relative_intensity": 49, "raman_active": false, "kinetic_energy": "Y 52%, O 30%, Ge 16%"}, {"frequency_cm-1": 224, "symmetry": "A2g", "relative_intensity": null, "raman_active": false, "kinetic_energy": "Sr 45%, Ge 28%, O 27%"}, {"frequency_cm-1": 224, "symmetry": "T2u", "relative_intensity": null, "raman_active": false, "kinetic_energy": "Y 33%, O 29%, Sr 19%"}, {"frequency_cm-1": 226, "symmetry": "Eg", "relative_intensity": null, "raman_active": true, "kinetic_energy": "Sr 49%, Ge 26%, O 25%"}, {"frequency_cm-1": 245, "symmetry": "T1u", "relative_intensity": 50, "raman_active": false, "kinetic_energy": "Sr 30%, O 29%, Y 26%"}, {"frequency_cm-1": 260, "symmetry": "T1u", "relative_intensity": 7, "raman_active": false, "kinetic_energy": "O 71%", "motion": "turns GeO₄ groups"}, {"frequency_cm-1": 263, "symmetry": "T2g", "relative_intensity": null, "raman_active": true, "kinetic_energy": "O 87%", "motion": "turns GeO₄ groups"}, {"frequency_cm-1": 264, "symmetry": "T1g", "relative_intensity": null, "raman_active": false, "kinetic_energy": "O 91%", "motion": "turns GeO₄ groups"}, {"frequency_cm-1": 269, "symmetry": "T1u", "relative_intensity": 0, "raman_active": false, "kinetic_energy": "O 85%", "motion": "turns GeO₄ groups"}, {"frequency_cm-1": 276, "symmetry": "T1g", "relative_intensity": null, "raman_active": false, "kinetic_energy": "O 93%", "motion": "turns GeO₄ groups"}, {"frequency_cm-1": 279, "symmetry": "A2u", "relative_intensity": null, "raman_active": false, "kinetic_energy": "O 50%, Y 46%", "motion": "stretches Y–O"}, {"frequency_cm-1": 282, "symmetry": "Eg", "relative_intensity": null, "raman_active": true, "kinetic_energy": "O 100%", "motion": "turns GeO₄ groups"}, {"frequency_cm-1": 288, "symmetry": "T2u", "relative_intensity": null, "raman_active": false, "kinetic_energy": "O 77%, Y 22%", "motion": "turns GeO₄ groups"}, {"frequency_cm-1": 295, "symmetry": "T2u", "relative_intensity": null, "raman_active": false, "kinetic_energy": "O 78%", "motion": "turns GeO₄ groups"}, {"frequency_cm-1": 297, "symmetry": "T1g", "relative_intensity": null, "raman_active": false, "kinetic_energy": "O 95%", "motion": "turns GeO₄ groups"}, {"frequency_cm-1": 302, "symmetry": "Eu", "relative_intensity": null, "raman_active": false, "kinetic_energy": "O 90%", "motion": "bends GeO₄ groups"}, {"frequency_cm-1": 312, "symmetry": "T2u", "relative_intensity": null, "raman_active": false, "kinetic_energy": "O 73%, Y 23%", "motion": "turns GeO₄ groups"}, {"frequency_cm-1": 313, "symmetry": "T2g", "relative_intensity": null, "raman_active": true, "kinetic_energy": "O 97%", "motion": "turns GeO₄ groups"}, {"frequency_cm-1": 322, "symmetry": "Eg", "relative_intensity": null, "raman_active": true, "kinetic_energy": "O 100%", "motion": "bends GeO₄ groups"}, {"frequency_cm-1": 328, "symmetry": "A1g", "relative_intensity": null, "raman_active": true, "kinetic_energy": "O 100%", "motion": "turns GeO₄ groups"}, {"frequency_cm-1": 339, "symmetry": "Eu", "relative_intensity": null, "raman_active": false, "kinetic_energy": "O 81%, Y 15%", "motion": "stretches Y–O"}, {"frequency_cm-1": 344, "symmetry": "A2u", "relative_intensity": null, "raman_active": false, "kinetic_energy": "O 96%", "motion": "bends GeO₄ groups"}, {"frequency_cm-1": 346, "symmetry": "A2g", "relative_intensity": null, "raman_active": false, "kinetic_energy": "O 88%", "motion": "bends GeO₄ groups"}, {"frequency_cm-1": 346, "symmetry": "T1u", "relative_intensity": 92, "raman_active": false, "kinetic_energy": "O 90%", "motion": "bends GeO₄ groups"}, {"frequency_cm-1": 351, "symmetry": "A1u", "relative_intensity": null, "raman_active": false, "kinetic_energy": "O 94%", "motion": "bends GeO₄ groups"}, {"frequency_cm-1": 358, "symmetry": "T1u", "relative_intensity": 0, "raman_active": false, "kinetic_energy": "O 74%, Ge 16%", "motion": "bends GeO₄ groups"}, {"frequency_cm-1": 360, "symmetry": "T1g", "relative_intensity": null, "raman_active": false, "kinetic_energy": "O 87%", "motion": "bends GeO₄ groups"}, {"frequency_cm-1": 366, "symmetry": "T2g", "relative_intensity": null, "raman_active": true, "kinetic_energy": "O 85%", "motion": "bends GeO₄ groups"}, {"frequency_cm-1": 377, "symmetry": "T1g", "relative_intensity": null, "raman_active": false, "kinetic_energy": "O 93%", "motion": "bends GeO₄ groups"}, {"frequency_cm-1": 377, "symmetry": "T1u", "relative_intensity": 41, "raman_active": false, "kinetic_energy": "O 72%, Ge 17%", "motion": "bends GeO₄ groups"}, {"frequency_cm-1": 381, "symmetry": "T2g", "relative_intensity": null, "raman_active": true, "kinetic_energy": "O 89%", "motion": "bends GeO₄ groups"}, {"frequency_cm-1": 395, "symmetry": "T2u", "relative_intensity": null, "raman_active": false, "kinetic_energy": "O 97%", "motion": "bends GeO₄ groups"}, {"frequency_cm-1": 403, "symmetry": "Eu", "relative_intensity": null, "raman_active": false, "kinetic_energy": "O 97%", "motion": "bends GeO₄ groups"}, {"frequency_cm-1": 409, "symmetry": "A2g", "relative_intensity": null, "raman_active": false, "kinetic_energy": "O 79%, Ge 21%", "motion": "bends GeO₄ groups"}, {"frequency_cm-1": 410, "symmetry": "Eg", "relative_intensity": null, "raman_active": true, "kinetic_energy": "O 90%", "motion": "bends GeO₄ groups"}, {"frequency_cm-1": 430, "symmetry": "T2u", "relative_intensity": null, "raman_active": false, "kinetic_energy": "O 80%", "motion": "bends GeO₄ groups"}, {"frequency_cm-1": 439, "symmetry": "A1g", "relative_intensity": null, "raman_active": true, "kinetic_energy": "O 100%", "motion": "bends GeO₄ groups"}, {"frequency_cm-1": 440, "symmetry": "Eg", "relative_intensity": null, "raman_active": true, "kinetic_energy": "O 84%, Ge 15%", "motion": "bends GeO₄ groups"}, {"frequency_cm-1": 441, "symmetry": "T1u", "relative_intensity": 0, "raman_active": false, "kinetic_energy": "O 74%, Ge 21%", "motion": "bends GeO₄ groups"}, {"frequency_cm-1": 441, "symmetry": "T1g", "relative_intensity": null, "raman_active": false, "kinetic_energy": "O 91%", "motion": "bends GeO₄ groups"}, {"frequency_cm-1": 448, "symmetry": "T2u", "relative_intensity": null, "raman_active": false, "kinetic_energy": "O 86%", "motion": "bends GeO₄ groups"}, {"frequency_cm-1": 449, "symmetry": "T2g", "relative_intensity": null, "raman_active": true, "kinetic_energy": "O 93%", "motion": "bends GeO₄ groups"}, {"frequency_cm-1": 455, "symmetry": "Eu", "relative_intensity": null, "raman_active": false, "kinetic_energy": "O 74%, Ge 19%", "motion": "bends GeO₄ groups"}, {"frequency_cm-1": 474, "symmetry": "T2g", "relative_intensity": null, "raman_active": true, "kinetic_energy": "O 85%, Ge 15%", "motion": "bends GeO₄ groups"}, {"frequency_cm-1": 497, "symmetry": "A1u", "relative_intensity": null, "raman_active": false, "kinetic_energy": "O 83%", "motion": "bends GeO₄ groups"}, {"frequency_cm-1": 641, "symmetry": "T1u", "relative_intensity": 100, "raman_active": false, "kinetic_energy": "O 83%, Ge 17%", "motion": "stretches Ge–O antisymmetrically"}, {"frequency_cm-1": 649, "symmetry": "T2u", "relative_intensity": null, "raman_active": false, "kinetic_energy": "O 82%, Ge 18%", "motion": "stretches Ge–O antisymmetrically"}, {"frequency_cm-1": 656, "symmetry": "T1u", "relative_intensity": 87, "raman_active": false, "kinetic_energy": "O 84%, Ge 16%", "motion": "stretches Ge–O antisymmetrically"}, {"frequency_cm-1": 659, "symmetry": "T1g", "relative_intensity": null, "raman_active": false, "kinetic_energy": "O 85%, Ge 15%", "motion": "stretches Ge–O antisymmetrically"}, {"frequency_cm-1": 666, "symmetry": "T2g", "relative_intensity": null, "raman_active": true, "kinetic_energy": "O 84%, Ge 16%", "motion": "stretches Ge–O antisymmetrically"}, {"frequency_cm-1": 675, "symmetry": "T2u", "relative_intensity": null, "raman_active": false, "kinetic_energy": "O 83%, Ge 16%", "motion": "stretches Ge–O antisymmetrically"}, {"frequency_cm-1": 683, "symmetry": "Eu", "relative_intensity": null, "raman_active": false, "kinetic_energy": "O 82%, Ge 18%", "motion": "stretches Ge–O antisymmetrically"}, {"frequency_cm-1": 683, "symmetry": "T2g", "relative_intensity": null, "raman_active": true, "kinetic_energy": "O 84%, Ge 16%", "motion": "stretches Ge–O antisymmetrically"}, {"frequency_cm-1": 693, "symmetry": "T1u", "relative_intensity": 50, "raman_active": false, "kinetic_energy": "O 82%, Ge 18%", "motion": "stretches Ge–O antisymmetrically"}, {"frequency_cm-1": 705, "symmetry": "Eg", "relative_intensity": null, "raman_active": true, "kinetic_energy": "O 83%, Ge 17%", "motion": "stretches Ge–O antisymmetrically"}, {"frequency_cm-1": 728, "symmetry": "T1g", "relative_intensity": null, "raman_active": false, "kinetic_energy": "O 87%", "motion": "stretches Ge–O antisymmetrically"}, {"frequency_cm-1": 739, "symmetry": "A1u", "relative_intensity": null, "raman_active": false, "kinetic_energy": "O 80%, Ge 20%", "motion": "stretches Ge–O antisymmetrically"}, {"frequency_cm-1": 745, "symmetry": "A2u", "relative_intensity": null, "raman_active": false, "kinetic_energy": "O 99%", "motion": "stretches Ge–O symmetrically"}, {"frequency_cm-1": 749, "symmetry": "Eg", "relative_intensity": null, "raman_active": true, "kinetic_energy": "O 100%", "motion": "stretches Ge–O symmetrically"}, {"frequency_cm-1": 754, "symmetry": "T2u", "relative_intensity": null, "raman_active": false, "kinetic_energy": "O 98%", "motion": "stretches Ge–O symmetrically"}, {"frequency_cm-1": 757, "symmetry": "Eu", "relative_intensity": null, "raman_active": false, "kinetic_energy": "O 98%", "motion": "stretches Ge–O symmetrically"}, {"frequency_cm-1": 759, "symmetry": "T1g", "relative_intensity": null, "raman_active": false, "kinetic_energy": "O 99%", "motion": "stretches Ge–O"}, {"frequency_cm-1": 771, "symmetry": "A1g", "relative_intensity": null, "raman_active": true, "kinetic_energy": "O 100%", "motion": "stretches Ge–O symmetrically"}, {"frequency_cm-1": 773, "symmetry": "A2g", "relative_intensity": null, "raman_active": false, "kinetic_energy": "O 85%", "motion": "stretches Ge–O antisymmetrically"}, {"frequency_cm-1": 787, "symmetry": "T2g", "relative_intensity": null, "raman_active": true, "kinetic_energy": "O 84%, Ge 16%", "motion": "stretches Ge–O antisymmetrically"}]}, "ground_state": {"method": "r²SCAN", "program": "dft", "energy_above_hull_meV_per_atom": 0, "magnetic_order": "none"}, "notes_on_the_results": {"notes": ["The second strongest line, at 346 cm⁻¹, is 92% as strong as the strongest, so a small error could make them change places.", "The Born charges, as means over directions and each element's atoms, are 2.46 for Sr, 3.91 for Y, 3.31 for Ge and −2.10 for O. A line's dipole needn't follow from the mean Born charges, since their principal values run from −2.94 to −1.63 for O. A flat surface's strongest phonon polariton, at which the permittivity is −1, lies at 743 cm⁻¹, and most of its motion is that of lines of higher frequency than the one at 641 cm⁻¹."]}, "run_times": {"this_property": ["r²SCAN DFPT Γ-point phonons, permittivity and Born charges with their ground state (80 atoms, 2×2×2 k-mesh, further k-points of its own for the field's response): 2.5 min on 16 vCPUs (Intel Xeon)."]}}